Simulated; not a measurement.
{"formula": "MgMnIr2", "space_group": "P4/mmm", "property": "plasma frequency and Fermi velocity", "method": {"name": "r²SCAN", "program": "The DFT code and BoltzTraP2 26.3.1", "known_error": "In our tests on 28 metals, its plasma frequencies missed the measured ones by 13% in the median and were mostly too high, most of all in the magnets Fe and FeSn, at 1.7 and 2.6 times the measured."}, "notes": ["BoltzTraP2 interpolated the bands from 7456 irreducible k-points. The sums over the Fermi surface are at 300 K, without spin–orbit coupling, averaged over magnetic domains. The plasma frequency is Drude's, unscreened. All electrons are taken to have one mean free path λ, which isn't calculated. Correlations that make electrons heavier are left out.", "These are the figures of the magnetic order that is given, and can change much with that order.", "The remaining notes are on the crystal's structure and ground state.", "r²SCAN can give a metal moments that are too large, or that the real one lacks, and can choose the wrong order."], "caution": "The crystal's structure or ground state is in some doubt; see the notes after the results.", "values": {"plasma_frequency_eV": 3.47, "rms_fermi_velocity_1e5_m_per_s": 3.18, "resistivity_times_mean_free_path_1e-16_ohm_m2": 16.2, "lowest_plasma_frequency_eV": 3.03, "highest_plasma_frequency_eV": 3.68, "resistivity_times_mean_free_path_along_best_axis_1e-16_ohm_m2": 15.8, "resistivity_times_mean_free_path_along_worst_axis_1e-16_ohm_m2": 17.1}, "structure": {"cell": {"a": 3.042, "c": 6.142}, "sites": [["Mg", "1a", 0, 0, 0], ["Mn", "1b", 0, 0, 0.5], ["Ir", "2h", 0.5, 0.5, 0.2619]], "relaxed_in": "r²SCAN", "starting_structure": "a calculated one from the Alexandria database"}, "ground_state": {"method": "r²SCAN", "program": "dft", "energy_above_hull_meV_per_atom": 46, "magnetic_order": "antiferromagnetic"}, "notes_on_the_results": {"notes": ["The plasma frequency is 3.68 eV in the ab plane and 3.03 along c, with a root mean square of 3.47. On their own k-mesh, these sums have 0.65 states per eV and atom at the Fermi level.", "The resistivity times λ is 15.8 × 10⁻¹⁶ Ω m² in the ab plane and 17.1 along c, with a harmonic mean of 16.2.", "The remaining notes are on the crystal's structure and ground state.", "In its magnetic order, a distortion shifts atoms by up to 0.01 Å, which is averaged out in the structure that is given."]}, "run_times": {"this_property": ["r²SCAN single point with band energies, 36 runs (16 atoms, 384 k-points, spin-polarised): from 33 s (bands at 65 k-points) to 2.7 min (bands at 414 k-points) on 16 vCPUs (Intel Xeon), summing to 62 min.", "BoltzTraP2, band interpolation and Boltzmann transport, 5 runs (16 atoms): from 5 s (18 bands, 65 irreducible k-points) to 49 s (20 bands, 2,662 irreducible k-points) on 4 vCPUs (AMD EPYC), summing to 89 s.", "BoltzTraP2, band interpolation and Boltzmann transport (16 atoms, 20 bands, 7,456 irreducible k-points): 3.3 min on 32 vCPUs (AMD EPYC).", "Together these used 18 vCPU-hours."]}}